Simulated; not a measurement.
{"formula": "RaAu2F12", "space_group": "P-4m2", "property": "relaxed structure and formation energy", "method": {"name": "r²SCAN+rVV10", "program": "our DFT code", "known_error": "On layered crystals in our tests, it missed measured formation enthalpies by 0.08 eV per atom and volumes by 1.9% on average; but in 131 F-rich crystals, r²SCAN+rVV10, mostly without a U, made every volume smaller than the measured one, by 6% on average."}, "notes": ["A learned potential took the relaxation's first steps, and DFT finished it. No distortion of lower symmetry was looked for, except any that an order of spins or orbitals brings, so the crystal may be unstable against one.", "The values with spin–orbit coupling rest on a further run, with no atom moved. All the others leave it out. In our tests on six compounds, our DFT code and VASP differed by 0.01 eV per atom on average in the coupling's effect on the formation energy.", "The hull is built from a list of measured and predicted phases of these elements, in the same method. Most of those were relaxed by a learned potential and then loosely by DFT, which in a few left the potential's cell as it was.", "In our tests the cohesive energies of 22 transition metals missed by 0.4 eV per atom on average, and a compound carries its elements' errors in proportion.", "A label such as F1 counts that element's sites, in the structure's order.", "The formation energy is relative to bcc Ra, fcc Au and F₂ molecules.", "Rough estimates, from structures that learned potentials relaxed, put some other structures of this formula higher, and DFT didn't calculate them.", "Nearly all the compounds of Ra from which the hull is built are copies of like elements' compounds, so a missing competing phase is likelier than usual.", "Radium has no stable isotope, so this crystal is radioactive.", "In our tests on compounds of Rh, Ir, Pd, Pt or Au with oxygen or a halogen, the gap in r²SCAN+rVV10 was typically 30 to 50% narrower than HSE06's, which may itself be too wide."], "caution": "Some of these results are doubtful; see the notes after them.", "structure": {"cell": {"a": 6.309, "c": 6.537}, "sites": [["Ra", "1a", 0, 0, 0], ["Au", "2g", 0, 0.5, 0.2917], ["F", "2g", 0, 0.5, -0.0033], ["F", "2g", 0, 0.5, 0.5809], ["F", "8l", 0.206, 0.2779, 0.2835]], "relaxed_in": "r²SCAN+rVV10", "before_relaxation": {"source": "a guess, made by putting other elements into another crystal's structure, with its cell estimated from like compounds, by learned potentials and a fit to DFT's volumes", "space_group": "P-4m2", "cell": {"a": 6.306, "c": 6.927}, "sites": [["Ra", "1a", 0, 0, 0], ["Au", "2g", 0, 0.5, 0.2857], ["F", "2g", 0, 0.5, 0.0047], ["F", "2g", 0, 0.5, 0.5606], ["F", "8l", 0.2047, 0.2741, 0.276]]}}, "values": {"formation_energy_eV_per_atom": -1.713, "energy_above_hull_meV_per_atom": 0, "cohesive_energy_eV_per_atom": 3.04, "band_gap_eV": 2.43, "gap_is_direct": true, "least_direct_gap_eV": 2.43, "density_g_per_cm3": 5.41, "volume_Å3_per_atom": 17.35, "magnetic_order": "none", "formation_energy_with_spin_orbit_eV_per_atom": -1.747, "band_gap_with_spin_orbit_eV": 2.34, "least_direct_gap_with_spin_orbit_eV": 2.34, "dimensions_of_bonding": 2, "is_polar": false, "nearest_neighbours_Å": {"Au–F": 1.89, "Ra–F": 2.86}, "neighbours": {"Ra": "12 F (8 at 2.86 and 4 at 3.15 Å) [distorted RaF₁₂ cuboctahedron]", "Au": "6 F (1 at 1.89, 4 at 1.91 and 1 at 1.93 Å) [AuF₆ octahedron, angles 86 to 94°]", "F1": "1 Au at 1.93 Å and 2 Ra at 3.15 Å", "F2": "1 Au at 1.89 Å", "F3": "1 Au at 1.91 Å and 1 Ra at 2.86 Å"}, "shortest_distances_of_other_pairs_Å": {"Ra–Au": 3.69}, "lowest_mixture_of_other_formulas": [{"formula": "RaAuF6", "space_group": "P-1", "share_of_atoms": 0.533, "formation_energy_eV_per_atom": -2.33, "structure_is_by_analogy": true}, {"formula": "AuF6", "space_group": "R-3", "share_of_atoms": 0.467, "formation_energy_eV_per_atom": -0.853, "structure_is_from": "Alexandria"}], "energy_above_that_mixture_meV_per_atom": -73}, "notes_on_the_results": {"notes": ["In a separate calculation of its elastic constants at 0 K, a strain lowered the structure's energy, so it came out mechanically unstable. These values are for it undistorted.", "Through its 12 F, Ra shares faces with 4 Au, and corners with 4 Ra. Through its 6 F, Au shares faces with 2 Ra.", "The strongest bonds, judged by their lengths, form layers, and the shortest contact between those is F–F at 2.70 Å.", "The relaxed crystal is itself among the listed phases, one built by analogy with a form of CaAu₂F₁₂.", "No moments survive from a start with parallel spins.", "The band gap is direct, at Γ. The valence bands are as high at M, to within 0.01 eV."]}, "run_times": {"relaxation_and_ground_state": ["The learned potential PET-MAD, first guess at the structure, which DFT may not use (15 atoms): 14 s on 4 vCPUs (Intel Xeon).", "Our DFT code, r²SCAN+rVV10 single point, 2 runs (15 atoms, 36 k-points): 26 s and 30 s (spin-polarised) on 4 vCPUs.", "Our DFT code, r²SCAN+rVV10 relaxation (15 atoms, 36 k-points, 10 steps): 3.0 min on 4 vCPUs (Intel Xeon).", "Our DFT code, r²SCAN+rVV10 relaxation (15 atoms, 150 k-points, 2 steps): 33 s on 16 vCPUs (Intel Xeon).", "Our DFT code, r²SCAN+rVV10 single point with band energies (15 atoms, 36 k-points, bands at 46 k-points): 30 s on 16 vCPUs (Intel Xeon).", "Our DFT code, r²SCAN+rVV10 single point with band energies (15 atoms, 36 k-points, bands at 21 k-points): 39 s on 4 vCPUs (Intel Xeon).", "Our DFT code, r²SCAN+rVV10+SOC single point with band energies (15 atoms, 36 k-points, bands at 9 k-points): 60 s on 16 vCPUs (Intel Xeon).", "Together these used 52 vCPU-minutes."]}}